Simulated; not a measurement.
{"conductor": "Cu (fcc)", "grain_boundary": "asymmetric 48.6° boundary (2 -5 0)/(-14 -1 8) (Σ87)", "series": ["Asymmetric high-angle grain boundaries in Cu (fcc)", "The asymmetric 48.6° boundary (2 -5 0)/(-14 -1 8) (Σ87) in cubic conductors"], "method_of_the_energies": "Plane-wave PAW DFT in our DFT code, at 0 K, without vibrations or spin–orbit coupling. The periodic cell has 287 atoms, and two boundaries about 16 Å apart, which an inversion makes alike. r²SCAN relaxed its atoms (to 0.015 eV/Å, on a like mesh, and without the program's test for saddles) and its third vector. The energies are single points on a mesh of 72 k-points in the whole zone, in 2 layers along the normal, with a Gaussian smearing of 0.15 eV extrapolated to none, and with the search for lower electronic states on. Those in PBEsol and RPBE are on r²SCAN's structures, scaled evenly to each method's own bulk volume. The plane waves fade out smoothly around 450 eV in r²SCAN, 450 eV in PBEsol and 450 eV in RPBE. The boundary's energy is the excess over the perfect crystal, on the same k-points in the plane, so that much of their error cancels.", "method_of_the_resistance": "Landauer transmission at zero bias between two semi-infinite perfect crystals, from plane-wave PAW DFT in our DFT code, in r²SCAN, PBEsol and LAK (the meta-GGA of Lebeda, Aschebrock and Kümmel), all on one structure. The junction's potential comes from a slab of 416 atoms, with about 15 Å or more of each crystal, k-points that span 38 Å or more, a Gaussian smearing of 0.1 eV and no search for lower electronic states. Each crystal's potential comes from a bulk run of its own. The plane waves fade out smoothly around 450 eV in r²SCAN, 360 eV in PBEsol and 570 eV in LAK. The conductance per area, G, is averaged over the electrons' energies at 300 K, with the atoms at rest, and is summed over 52 inequivalent k-points in r²SCAN, on a fixed mesh of 10×10. With G₁ and G₂ the perfect crystals' ballistic conductances, the specific resistance is 1/G − (1/G₁ + 1/G₂)/2, a formula that takes the arriving electrons' directions to be randomised. 1 fΩ m² is 10⁻¹⁵ Ω m². The junction is one boundary of the periodic cell, cut midway to the next on each side, and not relaxed again. The program's second, refined self-consistent run was left out.", "structure_found_by": "Learned potentials only proposed the structures. 2 independent searches, and one more from their best, made 1,387 trials on the learned NEP89 and PET-MAD-XS, many with annealing, that varied the grains' slide and the boundary's number of atoms. The learned PET-MAD ranked the best. r²SCAN relaxed 5 candidates, and this is the lowest that ended soundly, as the relaxation's mesh ranked them. No larger repeat was tried, and the search kept the boundary to a layer about 10 Å thick.", "tests": "These tests began from our usual meshes, which have a single layer of k-points along the normal. We tested one randomly drawn high-angle boundary in each of nine conductors, in r²SCAN. Grains about 1.7 times as thick changed the energy by at most 3%. Outside MoSi2, they changed the resistance by 4% in Cu and by under 2% in the rest. In six, 18 Å of each crystal in place of 11, and a finer sum over k-points, each changed the resistance by under 1%. MoSi2's changed by 7% with a longer slab and by 2% with a finer sum. Searches twice as long, from other seeds, changed the energy by at most 1.9% for eight boundaries in elemental metals and eight in compounds, but two of their resistances by 5 and 9%. For one boundary each in CoAl, RhAl, IrAl, NiSi and NiSi2, 22 Å of each crystal in place of 15 changed the resistance by at most 0.4%, though a crystal's potential had strayed by up to 0.5 eV. On 15 ordered grain boundaries in 11 conductors, 25 Å of each crystal in the slab changed the resistance by at most 0.5%. As a second code, SIESTA with TBtrans repeated 21 of our smaller general boundaries and faults in PBEsol, on the same structures and by the same formula. Of those, 9 had guests, and all were drawn at random. Our DFT code's whole resistance differed from SIESTA's by a median 0.9%, and by at most 19%.", "lab_check": "This method missed its lab check. As a share of what measured polycrystals show for each boundary crossed, which is itself uncertain by up to twofold, the median resistance of three to five clean general boundaries was about 110% in Al, 30% in Cu and 30% in Ni. Against less certain measurements it was about 110% in Ag, 50% in Au and 90% in Mo. In Zn the search gave too few boundaries to compare. Earlier studies by this method missed too, as real boundaries in bulk metals resisted more than the calculated ones. These energies haven't been compared with measurements.", "geometry": {"chosen": "At random, from the boundaries with unlike planes on the two sides that fit a small periodic cell, are turned by over 15° and lie over 10° from a symmetric one, leaving out those near Σ3 to Σ11. It stands for a general boundary, but isn't a draw from a real film's.", "lower grain": {"plane": "(2 -5 0)", "along_x": "[0 0 -1]"}, "upper grain": {"plane": "(-14 -1 8)", "along_x": "[-1 -2 -2]"}, "disorientation_deg": 48.6, "that_smallest_equivalent_rotation's_axis_from_the_boundary's_normal_deg": 45, "sigma": 87, "largest_strain_of_either_grain_in_the_plane_percent": 0.0, "r²SCAN_lattice_constants_A": [3.576, 3.576, 3.576]}, "energy_J_m2": {"r²SCAN": 1.05, "PBEsol": 1.09, "RPBE": 0.85}, "resistance": {"r²SCAN": {"specific_resistance_fOhm_m2": 0.212, "conductance_per_fOhm_m2": 0.9265, "perfect_crystal's_ballistic_conductance_per_fOhm_m2": {"lower grain": 1.15, "upper grain": 1.16}, "percent_of_channels_reflected": {"lower grain": 19.2, "upper grain": 20.0}, "percent_that_must_reflect_for_want_of_a_channel_at_the_same_wavevector_of_this_cell": {"lower grain": 2.0, "upper grain": 3.0}, "change_in_the_resistance_on_every_other_k_point_percent": 2.4}, "PBEsol": {"specific_resistance_fOhm_m2": 0.211, "conductance_per_fOhm_m2": 0.9288, "perfect_crystal's_ballistic_conductance_per_fOhm_m2": {"lower grain": 1.15, "upper grain": 1.16}, "percent_of_channels_reflected": {"lower grain": 19.2, "upper grain": 19.9}, "percent_that_must_reflect_for_want_of_a_channel_at_the_same_wavevector_of_this_cell": {"lower grain": 2.0, "upper grain": 3.0}, "change_in_the_resistance_on_every_other_k_point_percent": 1.9}, "LAK": {"specific_resistance_fOhm_m2": 0.219, "conductance_per_fOhm_m2": 0.9189, "perfect_crystal's_ballistic_conductance_per_fOhm_m2": {"lower grain": 1.14, "upper grain": 1.16}, "percent_of_channels_reflected": {"lower grain": 19.7, "upper grain": 20.5}, "percent_that_must_reflect_for_want_of_a_channel_at_the_same_wavevector_of_this_cell": {"lower grain": 2.0, "upper grain": 3.0}, "change_in_the_resistance_on_every_other_k_point_percent": 1.5}}, "its_range_across_methods_as_percent_of_their_mean": 3.8, "resistivity_that_one_such_boundary_across_a_line_every_10_nm_would_add_uOhm_cm": {"r²SCAN": 2.12, "PBEsol": 2.11, "LAK": 2.19}, "resistance_over_that_of_a_wall_that_scatters_every_electron_at_random": {"r²SCAN": 0.24, "PBEsol": 0.24, "LAK": 0.25}, "another_form_of_this_boundary": {"about": "In r²SCAN, the next form, as the relaxation's mesh ranked them.", "energy_J_m2": 1.08, "specific_resistance_fOhm_m2": 0.204}, "the_boundary": {"about": "In r²SCAN, against the perfect crystal with as many atoms. An atom is disturbed if its dozen or so nearest neighbours lie, as a root mean square, over 0.25 Å from their places on either side.", "repeat's_area_A2": 103.3, "excess_volume_A3_per_A2": 0.28, "disturbed_atoms_per_nm2": 42.6, "thickness_of_their_layer_A": 5.8, "change_in_pairs_within_3.05_A_per_nm2": {"Cu–Cu": -15.5}, "shortest_distances_A": {"Cu–Cu": {"here": 2.28, "in_the_bulk": 2.53}}, "roomiest_hole's_distance_to_its_atoms_A": {"here": 2.01, "in_the_bulk": 1.79}}, "structure": {"repeat_in_the_plane_A": [[10.727, 0.0, 0.0], [5.3635, 9.6277, 0.0]], "lower_crystal": {"fills_the_heights_below_A": -0.166, "vectors_A": [[-3.5757, 0.0, 0.0], [-1.7878, -9.6277, 0.0], [-1.7878, -3.9839, 0.332]], "atoms_A": [["Cu", 7.151, 9.628, 0.0]]}, "atoms_between_A": [["Cu", 1.797, -0.004, -0.007], ["Cu", 5.364, 0.0, 0.0], ["Cu", 8.93, 0.004, 0.007], ["Cu", 5.363, 5.647, 0.322], ["Cu", 8.942, 5.641, 0.335], ["Cu", 12.511, 5.644, 0.343], ["Cu", 3.586, 1.657, 0.658], ["Cu", 10.723, 1.656, 0.664], ["Cu", 7.144, 1.664, 0.67], ["Cu", 7.158, 7.303, 0.989], ["Cu", 14.294, 7.312, 1.001], ["Cu", 10.731, 7.301, 1.002], ["Cu", 12.522, 3.315, 1.318], ["Cu", 8.93, 3.318, 1.33], ["Cu", 5.367, 3.325, 1.33], ["Cu", 8.952, 8.957, 1.652], ["Cu", 5.358, 8.965, 1.654], ["Cu", 12.507, 8.97, 1.679], ["Cu", 3.582, 4.985, 1.983], ["Cu", 7.15, 4.976, 1.985], ["Cu", 10.721, 4.977, 2.003], ["Cu", 1.795, 0.994, 2.305], ["Cu", 5.374, 0.996, 2.333], ["Cu", 8.92, 0.994, 2.334], ["Cu", 5.363, 6.647, 2.636], ["Cu", 8.945, 6.631, 2.656], ["Cu", 12.513, 6.648, 2.675], ["Cu", 10.718, 2.652, 2.97], ["Cu", 3.593, 2.66, 2.981], ["Cu", 7.144, 2.657, 3.007], ["Cu", 7.158, 8.297, 3.299], ["Cu", 14.29, 8.313, 3.332], ["Cu", 10.734, 8.3, 3.343], ["Cu", 12.525, 4.326, 3.617], ["Cu", 5.366, 4.324, 3.666], ["Cu", 8.927, 4.295, 3.669], ["Cu", 3.583, 0.324, 3.948], ["Cu", 10.737, 0.327, 3.962], ["Cu", 7.131, 0.338, 4.062], ["Cu", 7.141, 5.954, 4.283], ["Cu", 3.599, 5.999, 4.306], ["Cu", 10.716, 5.972, 4.337], ["Cu", 1.788, 2.012, 4.598], ["Cu", 8.924, 1.964, 4.646], ["Cu", 5.376, 1.986, 4.667], ["Cu", 5.388, 7.631, 4.957], ["Cu", 8.932, 7.631, 4.962], ["Cu", 12.498, 7.637, 5.021], ["Cu", 10.773, 3.631, 5.276], ["Cu", 3.57, 3.699, 5.294], ["Cu", 7.111, 3.641, 5.372], ["Cu", 7.182, 9.277, 5.629], ["Cu", 14.317, 9.295, 5.648], ["Cu", 10.676, 9.307, 5.707], ["Cu", 12.548, 5.298, 5.913], ["Cu", 8.901, 5.29, 5.973], ["Cu", 5.361, 5.319, 6.054], ["Cu", 3.496, 1.356, 6.183], ["Cu", 10.826, 1.276, 6.263], ["Cu", 7.178, 6.862, 6.564], ["Cu", 7.109, 1.359, 6.575], ["Cu", 14.37, 6.989, 6.632], ["Cu", 10.634, 7.002, 6.672], ["Cu", 8.988, 2.979, 6.832], ["Cu", 5.218, 3.021, 6.928], ["Cu", 1.912, 3.055, 7.04], ["Cu", 5.502, 8.553, 7.269], ["Cu", 12.506, 8.613, 7.311], ["Cu", 8.784, 8.526, 7.377], ["Cu", 10.662, 4.674, 7.516], ["Cu", 7.13, 4.551, 7.851], ["Cu", 3.711, 4.759, 7.94], ["Cu", 4.92, 0.755, 7.951], ["Cu", 9.127, 0.417, 7.959], ["Cu", 12.505, 6.324, 8.042], ["Cu", 2.238, 0.866, 8.219], ["Cu", 10.732, 2.272, 8.428], ["Cu", 8.913, 6.246, 8.441], ["Cu", 6.542, 7.042, 8.824], ["Cu", 8.272, 2.435, 8.974], ["Cu", 10.651, 8.143, 9.066], ["Cu", 14.63, 7.191, 9.106], ["Cu", 6.965, 0.499, 9.159], ["Cu", 5.863, 2.751, 9.161], ["Cu", 12.239, 4.223, 9.221], ["Cu", 3.382, 2.672, 9.451], ["Cu", 5.868, 9.585, 9.491], ["Cu", 5.486, 5.18, 9.76], ["Cu", 9.774, 4.186, 9.785], ["Cu", 8.245, 8.301, 9.882], ["Cu", 12.182, 6.644, 10.273], ["Cu", 14.342, 9.397, 10.331], ["Cu", 4.852, 0.849, 10.367], ["Cu", 11.573, 2.34, 10.59], ["Cu", 7.412, 3.915, 10.604], ["Cu", 3.26, 5.049, 10.633], ["Cu", 9.789, 6.436, 10.775], ["Cu", 5.524, 7.681, 10.933], ["Cu", 2.534, 0.738, 11.053], ["Cu", 12.055, 8.905, 11.154], ["Cu", 9.176, 2.117, 11.226], ["Cu", 4.984, 3.327, 11.348], ["Cu", 7.404, 6.183, 11.36], ["Cu", 11.523, 4.678, 11.544], ["Cu", 13.952, 7.361, 11.727], ["Cu", 6.79, 1.697, 11.816], ["Cu", 9.712, 8.646, 11.842], ["Cu", 10.882, 0.377, 11.928], ["Cu", 2.642, 3.055, 12.074], ["Cu", 9.157, 4.429, 12.246], ["Cu", 5.034, 5.672, 12.282], ["Cu", 7.356, 8.381, 12.5], ["Cu", 11.508, 6.994, 12.587], ["Cu", 8.523, 0.08, 12.721], ["Cu", 4.383, 1.362, 12.762], ["Cu", 10.932, 2.708, 12.948], ["Cu", 6.788, 4.047, 12.978], ["Cu", 13.349, 5.364, 13.1], ["Cu", 9.119, 6.686, 13.237], ["Cu", 4.982, 8.018, 13.351], ["Cu", 11.518, 9.369, 13.5], ["Cu", 2.004, 1.057, 13.518], ["Cu", 8.542, 2.387, 13.658], ["Cu", 4.405, 3.704, 13.759], ["Cu", 6.778, 6.359, 13.94], ["Cu", 10.925, 5.022, 13.955], ["Cu", 13.322, 7.701, 14.141], ["Cu", 9.141, 9.016, 14.235], ["Cu", 10.336, 0.716, 14.353], ["Cu", 6.182, 2.053, 14.402], ["Cu", 2.019, 3.378, 14.531], ["Cu", 8.542, 4.694, 14.685], ["Cu", 4.394, 6.022, 14.739], ["Cu", 10.914, 7.365, 14.943], ["Cu", 6.776, 8.679, 14.959], ["Cu", 7.953, 0.398, 15.141], ["Cu", 3.801, 1.718, 15.194], ["Cu", 10.331, 3.035, 15.358], ["Cu", 6.174, 4.366, 15.434], ["Cu", 12.73, 5.703, 15.539], ["Cu", 8.544, 7.018, 15.668], ["Cu", 15.115, 8.348, 15.767], ["Cu", 5.573, 0.072, 15.918], ["Cu", 1.421, 1.382, 15.954], ["Cu", 7.947, 2.706, 16.118]], "upper_crystal": {"fills_the_heights_above_A": 16.159, "vectors_A": [[-10.727, 0.0, 0.0], [-5.3635, -9.6277, 0.0], [-4.1716, 1.328, 0.1107]], "atoms_A": [["Cu", 3.787, 4.037, 16.215]]}}, "run_times": ["r²SCAN relaxation of the bulk, in our DFT code (1 atoms): 6 s on 16 vCPUs (AMD EPYC).", "search for the boundary's low forms, on the learned potentials NEP89, PET-MAD-XS and PET-MAD, 3 runs: 2,416 to 2,547 s each on 32 vCPUs (AMD EPYC).", "r²SCAN relaxation of a form of the boundary, in our DFT code, 5 runs (287 to 293 atoms): 62 to 83 s each on one H100.", "r²SCAN single points of the grains' perfect crystals, in our DFT code (1 atoms): 20 s on 16 vCPUs (AMD EPYC).", "r²SCAN single point of the bicrystal, in our DFT code, 2 runs (287 to 289 atoms): 143 to 160 s each on one H100.", "r²SCAN single points of the grains' perfect crystals, in our DFT code (1 atoms): 14 s on one H100.", "PBEsol relaxation of the bulk, in our DFT code (1 atoms): 6 s on 16 vCPUs (AMD EPYC).", "PBEsol single point of the bicrystal, in our DFT code (287 atoms): 99 s on one H100.", "PBEsol single points of the grains' perfect crystals, in our DFT code (1 atoms): 13 s on one H100.", "RPBE relaxation of the bulk, in our DFT code (1 atoms): 6 s on 16 vCPUs (AMD EPYC).", "RPBE single point of the bicrystal, in our DFT code (287 atoms): 117 s on one H100.", "RPBE single points of the grains' perfect crystals, in our DFT code (1 atoms): 12 s on one H100.", "r²SCAN transmission in our DFT code, 2 runs (416 to 417 atoms): 246 to 265 s each on one H100.", "PBEsol transmission in our DFT code (416 atoms): 199 s on one H100.", "LAK transmission in our DFT code (416 atoms): 312 s on one H100."]}